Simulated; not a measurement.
{"formula": "Rb2CeErSe4", "space_group": "P2/m", "property": "band gap", "method": {"name": "HSE06, without phonons or spin–orbit coupling", "program": "our DFT code", "known_error": "We have no test on such magnets, and in our tests on 44 magnetic insulators of 3d metals HSE06 missed the measured gap by 0.7 eV on average."}, "notes": ["Whether the gap is direct is judged in the zone of the magnetic cell, which is twice as large as the crystal's primitive cell and folds its bands.", "Real 4f levels can lie within the gap, and absorb light below it.", "The remaining notes are on the crystal's structure and ground state.", "Er is calculated as trivalent, with its 4f electrons held in the core, so their moment and levels are left out. Its PAW file is pslibrary's, regenerated with an added f projector that was set by agreement with VASP.", "r²SCAN leaves the 4f electron of trivalent Ce at the Fermi level, which can make an insulator a metal. A partly filled 4f shell has several states in r²SCAN, and a calculation can end in one that is up to 0.1 eV per atom above the lowest.", "r²SCAN+rVV10 can choose the wrong magnetic order, or give one to a crystal that really has none."], "caution": "The crystal's structure or ground state is in some doubt; see the notes after the results.", "values": {"band_gap_eV": 2.84, "gap_type": "indirect, but nearly direct", "least_direct_gap_eV": 2.85}, "structure": {"cell": {"a": 7.407, "b": 4.269, "c": 8.264, "beta": 107.3}, "sites": [["Rb", "1a", 0, 0, 0], ["Rb", "1e", 0.5, 0.5, 0], ["Ce", "1f", 0, 0.5, 0.5], ["Er", "1g", 0.5, 0, 0.5], ["Se", "2m", 0.2453, 0, 0.7011], ["Se", "2n", 0.2783, 0.5, 0.3032]], "relaxed_in": "r²SCAN+rVV10", "starting_structure": "a calculated one from the Alexandria database"}, "ground_state": {"method": "r²SCAN+rVV10", "program": "our DFT code", "energy_above_hull_meV_per_atom": 10, "band_gap_eV": 0.93, "magnetic_order_without_the_4f_moments_of_Er": "antiferromagnetic", "kind_of_order_is_decided_in_this_method": false}, "notes_on_the_results": {"notes": ["The remaining notes are on the crystal's structure and ground state.", "The magnetic order is undecided, since the lowest states are too close to rank with confidence.", "The gap depends on the order: in r²SCAN+rVV10 and on the same k-points, another state, with a net moment of 1.0 μB per formula unit, has a gap that is 0.07 eV narrower."]}, "run_times": {"this_property": ["Our DFT code, HSE06 single point with band energies (16 atoms, 16 k-points, bands at 5 k-points, spin-polarised): 6.2 min on 16 vCPUs (AMD EPYC)."]}}